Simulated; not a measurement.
{"material": "amorphous Ge₂₆Se₅₇S₁₇", "nominal_atomic_percent": {"Ge": 26.0, "S": 17.0, "Se": 57.0}, "how_its_cells_were_made": "A learned potential (a NEP) cooled 6 melts of about 100 atoms (starting temperature 1200 K) at 0.7 K/ps, under 0.3 GPa, and another, PET-MAD, annealed them. VASP, in r²SCAN+rVV10 without spin, then relaxed each glass's atoms and volume at 0 K. The melts were cooled under a load, which was chosen to bring six trial glasses near their measured densities. So fast a quench leaves more disorder than a real glass has, and the composition may really crystallise or unmix.", "cells": 6, "density": {"method": "The volume that VASP's r²SCAN+rVV10 gave after the learned potential's quench.", "known_error": "It was about 4% under the measured density in 32 chalcogenide glasses and films.", "g_per_cm3": 3.85}, "thermal_conductivity": {"method": "Calculated by the harmonic theory of Allen and Feldman, in r²SCAN+rVV10 without spin, by our plane-wave PAW DFT code. That relaxed each cell's atoms again at its volume, to 0.003 eV/Å, and found its force constants by perturbation theory, at 300 eV and Γ. They were interpolated to 4×4×4 wavevectors, with the long-ranged forces of the Born charges. A mode's diffusivity sums its couplings to the others by the heat flux, and we gave that sum's delta function a Gaussian's standard deviation of 0.45 to 0.46 meV, which is four spacings of the lower half of the modes. The modes have Bose–Einstein statistics, and the structure is frozen at every temperature. Anharmonicity, the long free paths of sound waves, any electrons' heat and a film's interfaces are left out.", "known_error": "It usually reads low, and it failed its check on changes. For about 35 chalcogenide glasses and films at room temperature, it gave a median of about 0.75 of the measured value, and 0.6 to 1.15 for eight in ten. Most bulk selenides read about 0.7, as did Ge₂Sb₂Te₅, the best-measured film, while one laboratory's films and two Te-rich glasses mostly read high. It followed the changes among bulk Ge–Ga–Se glasses, but among like tellurides it did worse than assuming none. Other temperatures are unchecked, and many such glasses soften or crystallise below 600 K.", "numerical_tests": "In tests on about ten chalcogenide cells, another k-point moved the value at 300 K by up to 4%, and the recommended 500 eV by about 1% at most. Leaving out the Born charges' forces lowered it by 2 to 6%. VASP's force constants, with our own sum, gave 7% more in one cell. Twice the atoms moved GeSe₂'s by −1 ± 3%.", "at_300_k_w_per_m_k": 0.143, "its_standard_error_over_the_cells": 0.004, "by_cell_at_300_k_w_per_m_k": {"1": 0.149, "2": 0.127, "3": 0.151, "4": 0.154, "5": 0.136, "6": 0.142}, "thermal_diffusivity_at_300_k_mm2_per_s": 0.111, "by_temperature_w_per_m_k": {"100 K": 0.128, "150 K": 0.136, "200 K": 0.14, "250 K": 0.142, "300 K": 0.143, "400 K": 0.144, "500 K": 0.145, "600 K": 0.145}}, "minimum_thermal_conductivity": {"method": "Cahill and Pohl's formula, for comparison, with the speeds of sound from Voigt's averages of VASP's r²SCAN+rVV10 elastic constants. For those a learned potential proposed how the ions follow a strain.", "known_error": "It reads high. For about 35 chalcogenides, the value at 300 K was a median 1.3 times the measured one, and 1.1 to 2.1 for eight in ten. Such cells' Young's moduli average about 14% under the measured ones, so the speeds are probably a little low.", "longitudinal_and_transverse_speeds_km_per_s": [2.18, 1.19], "at_300_k_w_per_m_k": 0.26, "at_high_temperature_w_per_m_k": 0.26}, "thermodynamics": {"method": "Our harmonic sums over the same r²SCAN+rVV10 modes of our DFT code, at constant volume.", "known_error": "They weren't checked against measurements. They leave out anharmonicity, expansion, the glass transition and the configurational entropy.", "heat_capacity_j_per_g_k": {"100 K": 0.227, "150 K": 0.279, "200 K": 0.307, "250 K": 0.324, "300 K": 0.334, "400 K": 0.344, "500 K": 0.35, "600 K": 0.353}, "vibrational_entropy_at_300_k_j_per_k_and_mole_of_atoms": 38.1, "zero_point_energy_mev_per_atom": 31.6}, "vibrations": {"method": "Our sums over the same harmonic r²SCAN+rVV10 modes and Allen–Feldman diffusivities of our DFT code, with the cells pooled. A participation ratio is 1 where all atoms share a mode's energy equally.", "known_error": "They weren't checked against measurements. In four cells of various glasses, VASP's wavenumbers agreed within about 5 cm⁻¹ (root mean square). So small a cell describes the lowest band poorly, and overstates a localised mode's participation ratio.", "columns": ["per cent of the modes", "their mean diffusivity in mm²/s", "per cent of the conductivity at 300 K", "their mean participation ratio at Γ", "per cent of the infrared intensity at Γ, by the Born charges of every cell"], "by_wavenumber_per_cm": {"0 to 50": [14.3, 0.321, 44.2, 0.43, 0.5], "50 to 100": [22.8, 0.163, 35.6, 0.41, 2.6], "100 to 150": [16.5, 0.078, 12.1, 0.32, 4.7], "150 to 200": [6.3, 0.02, 1.1, 0.12, 3.0], "200 to 250": [10.2, 0.013, 1.1, 0.1, 14.5], "250 to 300": [14.9, 0.03, 3.8, 0.14, 29.1], "300 to 350": [6.7, 0.019, 1.0, 0.08, 18.9], "350 to 400": [6.5, 0.02, 0.9, 0.05, 23.3], "400 to 450": [1.7, 0.005, 0.1, 0.04, 3.1], "450 to 500": [0.1, 0.0, 0.0, 0.02, 0.0], "500 to 550": [0.1, 0.003, 0.0, 0.02, 0.4]}}, "dielectric_response": {"method": "Perturbation theory in r²SCAN+rVV10 by our DFT code, on one shifted k-point, with the ions' part from the harmonic modes at Γ. One soft mode can dominate that part in a cell, so these are medians over every cell.", "known_error": "These weren't checked against measurements, and defect levels in a quenched cell's gap can inflate them. In 99 chalcogenide cells the electronic constant was a median 6% above that of a method in VASP, and the static one 9%.", "electronic_dielectric_constant": 5.88, "static_dielectric_constant": 7.73, "mean_born_charges_e": {"Ge": 2.44, "S": -1.22, "Se": -0.73}}, "run_times": ["r²SCAN+rVV10 relaxation, perturbation theory with a field and Allen–Feldman sums in our DFT code, 6 runs (100 atoms): 855 to 1,030 s each on 16 vCPUs (AMD EPYC)."]}